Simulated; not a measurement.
{"formula": "MnIn(BF4)2", "space_group": "P-3m1", "property": "magnetocrystalline anisotropy and orbital moments", "method": {"name": "r²SCAN with spin–orbit coupling, in the projected form, by second variation", "program": "dft", "known_error": "On insulators with first-row d³ or high-spin d⁵ ions in our tests, it missed the measured anisotropy by up to 0.35 meV per magnetic atom. On eight of those in the DFT code, second variation missed by up to 0.13 meV, which was half of that crystal's measured value, and gave the wrong sign for one with a tiny anisotropy. r²SCAN has no unique form for spins that can tilt. On 60 random magnets with small cells, in the DFT code but with older PAW data and coarser k-meshes, the spin–orbit part in its multicollinear form, which we trust less, differed from the projected form's by a median of 21%, and had the other sign for 6. In the projected form, second variation came within 10% of self-consistent runs for 56 of the 58 of those that had both."}, "notes": ["These values belong to the calculated collinear order, which may well not be the real one, and another order would have others.", "None of the insulators with first-row d³ or high-spin d⁵ ions that we set against measurement had a measured anisotropy over 0.3 meV per magnetic atom. Where the calculated one was larger, PBE and r²SCAN have differed by as much as a factor of two or three.", "The anisotropy is for 0 K, and includes the dipolar energy. We haven't tested the orbital moments against measurements.", "The remaining notes are on the crystal's structure and ground state.", "In our tests on five chlorides and bromides, the gap in r²SCAN with a U was up to 1.5 eV too narrow. We have tested no fluoride, whose gap may be several eV too narrow.", "r²SCAN+U can choose the wrong magnetic order, or give one to a crystal that really has none."], "structure": {"cell": {"a": 5.949, "c": 6.267}, "sites": [["Mn", "1a", 0, 0, 0], ["In", "1b", 0, 0, 0.5], ["B", "2d", "1/3", "2/3", 0.206], ["F", "2d", "1/3", "2/3", 0.426], ["F", "6i", 0.2053, 0.7947, 0.1276]], "relaxed_in": "r²SCAN+U (U = 1.7 eV on Mn)", "starting_structure": "a calculated one from the Alexandria database"}, "values": {"anisotropy_constant_MJ_per_m3": -0.31, "anisotropy_energy_meV_per_magnetic_atom": -0.37, "easy_plane_at_right_angles_to": "c", "direction_is_clear_of_the_known_error": true, "orbital_moments_μB": {"spins along c": {"Mn": 0.001, "In": 0.004}, "spins along a": {"Mn": 0.003, "In": -0.071}}}, "ground_state": {"method": "r²SCAN+U", "program": "dft", "energy_above_hull_meV_per_atom": 179, "magnetic_order": "antiferromagnetic"}, "notes_on_the_results": {"notes": ["In the calculated order, spins are opposed in 2/3 of the Mn–Mn pairs at 5.95 Å and in none at 6.27 Å. The real crystal's pattern can be another.", "Spin–orbit coupling is added to the collinear state by second variation. In r²SCAN the spin moments within atomic spheres are Mn ±4.15, In ±0.20 μB. This calculation leaves out the U, so its moments and gap differ from the ground state's. Without spin–orbit coupling, and on a rough k-mesh, the gap is about 0.3 eV.", "The spins lie in the plane at right angles to c. Along c they cost 0.371 meV per magnetic atom more, so K = −0.309 MJ/m³. The order has less symmetry than the crystal, and this is for the domain whose spins are reversed by the shortest step along [110] and kept by that along a.", "In meV per magnetic atom, the energy along a less that along c is made of −0.334 from spin–orbit coupling in second variation and −0.037 from the dipolar fields between the atoms (without a sample's shape). Half the change in each element's spin–orbit energy is Mn −0.121, In −0.227, B +0.000, F +0.008. That splits what two elements cause together equally between them, and would add up to the first part if second order were exact.", "Orbital moments are means over a site's atoms, projected on orthogonalised (Löwdin) atomic orbitals, in second variation, and positive where parallel to the atom's spin.", "The dipolar part is summed over the spin density of the run without spin–orbit coupling. It leaves out each atom's field on itself, taking an atom to be all the points that lie nearest to it. With touching spheres as the atoms, it would be −0.052 meV per magnetic atom, in place of −0.037.", "In its projected form, r²SCAN sees the spin density only along the direction that is being tested, so a tilt of the spins away from that direction has no exchange field.", "The finest k-mesh has 384 points, with a smearing of 0.05 eV. The directions are compared by their free energies at that smearing. The PAW data and the cutoff, of 627 eV, are the defaults of the DFT code."]}, "run_times": {"this_property": ["r²SCAN single point (24 atoms, 48 k-points, spin-polarised): 28 s on 4 vCPUs (Intel Xeon).", "NumPy and SciPy, dipolar sum over the spin density: 20 s on 4 vCPUs (Intel Xeon).", "r²SCAN single point with force-theorem magnetic anisotropy, continued from the converged state, 2 runs (24 atoms, 48 k-points, spin-polarised): 77 s and 5.3 min (384-point k-mesh for the non-self-consistent bands) on 4 vCPUs (Intel Xeon).", "Together these used 30 vCPU-minutes."]}}